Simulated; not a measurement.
{"formula": "CsTl3In2I6", "space_group": "C2/m", "property": "relaxed structure and formation energy", "method": {"name": "r²SCAN+rVV10", "program": "our DFT code"}, "notes": ["A learned potential took the relaxation's first steps, and DFT finished it. No distortion of lower symmetry was looked for, except any that an order of spins or orbitals brings, so the crystal may be unstable against one.", "The values with spin–orbit coupling rest on a further run, with no atom moved. All the others leave it out. In our tests on six compounds, our DFT code and VASP differed by 0.01 eV per atom on average in the coupling's effect on the formation energy.", "The hull is built from a list of measured and predicted phases of these elements, in the same method. Most of those were relaxed by a learned potential and then loosely by DFT, which in a few left the potential's cell as it was.", "Without spin–orbit coupling, which lowers free atoms of Tl, Pb, Bi and Po, the cohesive energy is too high.", "A label such as Tl1 counts that element's sites, in the structure's order.", "The formation energy is relative to bcc Cs, hcp Tl, fcc In and solid I₂.", "Our list of phases has no other structure of this formula, so none was compared.", "Without spin–orbit coupling, the gap in r²SCAN+rVV10 of a halide of Tl or Pb is typically about 10% too narrow.", "With spin–orbit coupling a gap in r²SCAN+rVV10 is usually too narrow, so it needn't be nearer the real one than the gap without."], "structure": {"cell": {"a": 21.647, "b": 4.973, "c": 10.015, "beta": 102.5}, "sites": [["Cs", "2a", 0, 0, 0], ["Tl", "2c", 0, 0, 0.5], ["Tl", "4i", 0.337, 0, 0.1664], ["In", "4i", 0.3295, 0, 0.6592], ["I", "4i", 0.167, 0, 0.5872], ["I", "4i", 0.176, 0, 0.095], ["I", "4i", 0.4943, 0, 0.7288]], "relaxed_in": "r²SCAN+rVV10", "before_relaxation": {"source": "a calculated one from the Alexandria database", "space_group": "C2/m", "cell": {"a": 22.17, "b": 5.084, "c": 10.206, "beta": 103.2}, "sites": [["Cs", "2a", 0, 0, 0], ["Tl", "2c", 0, 0, 0.5], ["Tl", "4i", 0.3349, 0, 0.1699], ["In", "4i", 0.3306, 0, 0.6626], ["I", "4i", 0.1686, 0, 0.5824], ["I", "4i", 0.175, 0, 0.0905], ["I", "4i", 0.4965, 0, 0.7303]]}}, "values": {"formation_energy_eV_per_atom": -0.784, "energy_above_hull_meV_per_atom": 52, "cohesive_energy_eV_per_atom": 2.61, "band_gap_eV": 2.15, "gap_is_direct": false, "least_direct_gap_eV": 2.17, "density_g_per_cm3": 5.48, "volume_Å3_per_atom": 43.86, "magnetic_order": "none", "formation_energy_with_spin_orbit_eV_per_atom": -0.735, "band_gap_with_spin_orbit_eV": 1.97, "least_direct_gap_with_spin_orbit_eV": 1.99, "dimensions_of_bonding": 3, "is_polar": false, "nearest_neighbours_Å": {"Tl–I": 3.4, "In–I": 3.43, "Cs–I": 3.66}, "neighbours": {"Cs": "6 I (4 at 3.66 and 2 at 3.72 Å) [CsI₆ octahedron, angles 85 to 95°]", "Tl1": "6 I (4 at 3.40 and 2 at 3.53 Å) [TlI₆ octahedron, angles 86 to 94°]", "Tl2": "6 I at 3.40 to 3.58 Å [TlI₆ octahedron, angles 86 to 97°]", "In": "6 I (1 at 3.43, 1 at 3.48 and 4 at 3.52 Å) [InI₆ octahedron]", "I1": "3 In (1 at 3.43 and 2 at 3.52 Å) and 3 Tl (2 at 3.52 and 1 at 3.53 Å)", "I2": "3 Tl (1 at 3.40 and 2 at 3.58 Å), 2 In at 3.52 Å and 1 Cs at 3.72 Å", "I3": "3 Tl (2 at 3.40 and 1 at 3.57 Å), 1 In at 3.48 Å and 2 Cs at 3.66 Å"}, "lowest_mixture_of_other_formulas": [{"formula": "TlI", "space_group": "Cmcm", "share_of_atoms": 0.5, "formation_energy_eV_per_atom": -0.724, "structure_is_from": "the Materials Project"}, {"formula": "InI", "space_group": "Cmcm", "share_of_atoms": 0.333, "formation_energy_eV_per_atom": -0.522, "structure_is_from": "the Materials Project"}, {"formula": "CsI", "space_group": "Pm-3m", "share_of_atoms": 0.167, "formation_energy_eV_per_atom": -1.802, "structure_is_from": "the Materials Project"}], "energy_above_that_mixture_meV_per_atom": 52}, "notes_on_the_results": {"notes": ["Through its 6 I, Tl1 shares edges with 6 Tl and 4 In, and corners with 2 In. Through its 6 I, Tl2 shares edges with 6 Tl and 4 In, and corners with 5 In. Through its 6 I, In shares edges with 6 Tl and 4 In, and corners with 6 Tl. That count leaves out Cs.", "No moments survive from a start with parallel spins.", "The band gap is indirect, from Γ to the zone-boundary point k = (1, 0, 0). At their nearest, the two edges' k-points lie 0.30 Å⁻¹ apart. The least direct gap lies at the zone-boundary point k = (0.5, 0.5, 0). Here k is in the reciprocal axes of the conventional cell."], "on_the_method": {"known_error": "On compounds with a large volume per atom in our tests, it missed measured formation enthalpies by 0.06 eV per atom and volumes by 1.7% on average. Its competing phases and elements may have used any of our builds. Put on one zero, their energies agreed within 0.13 meV per atom in nine of ten, but about one magnetic run in fifty ended in another state."}}, "run_times": {"relaxation_and_ground_state": ["The learned potential PET-MAD, first guess at the structure, which DFT may not use (12 atoms): 9 s on 4 vCPUs (AMD EPYC).", "Our DFT code, r²SCAN+rVV10 single point, 2 runs (12 atoms): 26 s (15 k-points) and 69 s (24 k-points, spin-polarised) on 4 vCPUs (Intel Xeon).", "Our DFT code, r²SCAN+rVV10 relaxation, 2 runs (12 atoms): 7 s (80 k-points, 2 steps) and 23 s (24 k-points, 10 steps) on 16 vCPUs.", "Our DFT code, r²SCAN+rVV10 single point with band energies, 2 runs (12 atoms, 25 k-points): 11 s (bands at 34 k-points) and 15 s (bands at 56 k-points) on 16 vCPUs (Intel Xeon).", "Our DFT code, r²SCAN+rVV10+SOC single point with band energies, 2 runs (12 atoms, 15 k-points): 19 s (with a search for the band edges over many further k-points) and 23 s (bands at 8 k-points) on 16 vCPUs (Intel Xeon).", "Together these used 33 vCPU-minutes."]}}